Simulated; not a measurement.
{"formula": "C6H14N4", "space_group": "C2/c", "property": "Bader charges", "method": {"name": "r²SCAN+rVV10, with Bader's analysis of the density", "program": "our DFT code", "known_error": "In our tests on over 100 crystals, our DFT code's and VASP's mean charges of an element differed by 0.01 e in the median, and by about 0.3 e at most, in perchlorates, where our DFT code's match a calculation with all the electrons."}, "notes": ["Sites are numbered by element in the order of the structure's list, and are given only where an element's atoms differ by 0.05 e or more.", "A Bader charge is not an oxidation state: in a salt it's usually smaller, and in an alloy it also counts how the atoms share the space.", "Our own script averages the atoms' charges, and gives any maximum of the density on a bond between two like atoms of a non-metal or metalloid to those atoms.", "The remaining notes are on the crystal's structure and ground state.", "In a crystal of molecules, the gap in r²SCAN+rVV10 was typically 35 to 45% narrower than by G₀W₀ in our tests."], "values": {"mean_charges_e": {"C": 0.63, "H": 0.05, "N": -1.1}, "charges_of_unlike_sites_e": {"C1": 0.36, "C2": 0.34, "C3": 1.18, "H1": 0.05, "H2": 0.04, "H3": 0.01, "H4": 0.1, "H5": 0.01, "H6": 0.03, "H7": 0.08, "N1": -1.3, "N2": -0.9}, "mean_basin_volumes_Å3": {"C": 8.6, "H": 6.5, "N": 13.2}}, "structure": {"cell": {"a": 10.666, "b": 10.225, "c": 8.696, "beta": 124.83}, "sites": [["C", "8f", 0.1052, 0.1167, 0.4773], ["C", "8f", 0.1585, 0.4621, 0.2281], ["C", "8f", 0.1787, 0.1966, 0.7812], ["H", "8f", -0.004, 0.1615, 0.4309], ["H", "8f", 0.0846, 0.0176, 0.421], ["H", "8f", 0.059, 0.3974, 0.1667], ["H", "8f", 0.0726, 0.2526, 0.7017], ["H", "8f", 0.1573, 0.1731, 0.4198], ["H", "8f", 0.1453, 0.4809, 0.6134], ["H", "8f", 0.1615, 0.4724, 0.829], ["N", "8f", 0.2013, 0.1121, 0.6796], ["N", "8f", 0.2243, 0.293, 0.039]], "relaxed_in": "r²SCAN+rVV10", "starting_structure": "a measured one from the Crystallography Open Database"}, "ground_state": {"method": "r²SCAN+rVV10", "program": "our DFT code", "energy_above_hull_meV_per_atom": 200, "magnetic_order": "none"}, "notes_on_the_results": {"notes": ["The remaining notes are on the crystal's structure and ground state.", "Its volume ends 7% smaller and its cell's b ends 6% shorter than in the measured structure from which it began. The calculation leaves out thermal and zero-point expansion."]}, "run_times": {"this_property": ["Our DFT code, r²SCAN+rVV10 single point with Bader charges (48 atoms, 100 k-points): 16 s on 16 vCPUs (AMD EPYC)."]}}